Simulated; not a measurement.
{"formula": "CaIn6Ga2", "space_group": "C2/m", "property": "Bader charges", "method": {"name": "r²SCAN, with Bader's analysis of the density", "program": "our DFT code", "known_error": "In our tests on over 100 crystals, our DFT code's and VASP's mean charges of an element differed by 0.01 e in the median, and by about 0.3 e at most, in perchlorates, where our DFT code's match a calculation with all the electrons."}, "notes": ["Sites are numbered by element in the order of the structure's list, and are given only where an element's atoms differ by 0.05 e or more.", "A Bader charge is not an oxidation state: in a salt it's usually smaller, and in an alloy it also counts how the atoms share the space.", "Our own script averages the atoms' charges, and gives any maximum of the density on a bond between two like atoms of a non-metal or metalloid to those atoms.", "Electrons between the atoms, as in an electride, count as an atom's unless the density has a maximum there."], "caution": "The crystal's structure or ground state is in some doubt; see the notes after the results.", "values": {"mean_charges_e": {"Ca": 1.32, "In": -0.07, "Ga": -0.44}, "charges_of_unlike_sites_e": {"In1": 0.0, "In2": -0.18, "In3": -0.04}, "mean_basin_volumes_Å3": {"Ca": 14.5, "In": 26.9, "Ga": 23.8}}, "structure": {"cell": {"a": 9.87, "b": 4.564, "c": 9.914, "beta": 89.98}, "sites": [["Ca", "2a", 0, 0, 0], ["In", "4i", -0.0487, 0, 0.3308], ["In", "4i", 0.3065, 0, 0.1447], ["In", "4i", 0.3471, 0, 0.5399], ["Ga", "4i", 0.3677, 0, 0.8238]], "relaxed_in": "r²SCAN", "starting_structure": "a calculated one from the Alexandria database"}, "ground_state": {"method": "r²SCAN", "program": "our DFT code", "energy_above_hull_meV_per_atom": 95, "magnetic_order": "none"}, "notes_on_the_results": {"notes": ["The remaining notes are on the crystal's structure and ground state.", "The crystal's relaxation moved far from the starting structure."]}, "run_times": {"this_property": ["Our DFT code, r²SCAN single point with Bader charges (9 atoms, 432 k-points): 12 s on 16 vCPUs (AMD EPYC)."]}}